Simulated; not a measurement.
{"formula": "TcO3F", "space_group": "P2_1/c", "property": "lattice thermal conductivity", "of": {"temperature_K": 600}, "method": {"name": "the phonons' Boltzmann equation with three-phonon, four-phonon and isotope scattering, and wave-like tunnelling between branches, on forces from r²SCAN+rVV10", "program": "The DFT code, phono3py 4.13 and FourPhonon 1.3, with our own scripts for the force constants", "known_error": "In our tests near 300 K, some in PBEsol, crystals that were too anharmonic for this method or had imaginary modes came out at 0.3 to 4 times the measured value."}, "notes": ["An element's sites are numbered in the order in which the structure lists them.", "Tc is taken as one isotope, and the defects that radioactive decay leaves in a real crystal, which lower its conductivity, are left out.", "Wavevectors q are in the reciprocal axes of the conventional cell.", "The remaining notes are on the crystal's structure and ground state.", "The gap in r²SCAN+rVV10 is typically 20 to 30% too narrow, by our tests."], "caution": "Some of these results are doubtful; see the notes after them.", "structure": {"cell": {"a": 5.683, "b": 4.994, "c": 9.182, "beta": 93.9}, "sites": [["Tc", "4e", 0.1785, 0.0761, 0.3603], ["O", "4e", 0.0408, 0.215, 0.2049], ["O", "4e", 0.2923, 0.1607, 0.9512], ["O", "4e", 0.4092, 0.5928, 0.8053], ["F", "4e", 0.1579, 0.6388, 0.0455]], "relaxed_in": "r²SCAN+rVV10", "starting_structure": "a measured one from the Crystallography Open Database"}, "values": {"conductivity_W_per_m_K": null}, "ground_state": {"method": "r²SCAN+rVV10", "program": "dft", "energy_above_hull_meV_per_atom": 0, "magnetic_order": "none"}, "notes_on_the_results": {"notes": ["The conductivity isn't settled, since the calculation gives its phonons a mean width of 8.1% of their frequencies, which is too wide for the method, whose limit is 8%. That width may be the method's error, since the crystal has stiff bonds, with phonons up to 1024 cm⁻¹, and where such bonds swing, as in a molecular ion, this method can overstate four-phonon scattering. Without four-phonon scattering, whose calculated rates are unsure once they are so high, the mean width would be 3.9%. The fitted force constants give no imaginary phonon.", "Much of the heat would pass by tunnelling between modes, which this method overestimates in a crystal of weakly bound layers, chains or molecules. The solution itself came to 0.94 W/(m K), as a mean over directions. That and the figures below may be far off, and count as no values. In our tests, crystals that were too anharmonic mostly came out at 0.4 to 0.9 times their measured conductivities, but CuI at 4 times. The force constants were fitted to the forces in 70 randomly displaced supercells, with Born charges found by perturbation theory with r²SCAN.", "By direction, the solution came to 0.70 W/(m K) along a, 1.00 along b and 1.11 along c. The lowest isn't settled, since much of it is tunnelling between modes, which this method overestimates across weakly bound layers or chains.", "The heat capacity is 2.86 MJ/(m³ K). In displacements as large as classical thermal motion's, the cubic forces are 18% of the harmonic ones. The strongest bonds set that figure, which says little of a loosely held atom. Over all the modes, most of which carry little heat, the phonons' widths are on average 8.1% of their frequencies, and would be 3.9% without four-phonon scattering. Four-phonon collisions make 37% of the scattering of those that carry the heat.", "Half of the heat is carried by phonons below 44 cm⁻¹, and nine tenths below 364, in a spectrum that reaches 1024 and whose widest gap runs from 529 to 858. Half is carried by free paths of over 4.2 nm, in modes that hold 0.97% of the heat capacity. Half is carried by phonons that are faster than 1.9 km/s, and half by those that live longer than 2.2 ps. These medians follow whichever modes still carry the heat, so more scattering can raise them.", "By frequency, in steps of 100 cm⁻¹ from zero, the shares of the heat are 77, 8, 5, 2, 2, 1, 0, 0 and 2%, with 4% above 900. By branch, counted from the lowest at each wavevector, the first 6 carry 19, 20, 26, 4, 5 and 2%, and the other 54 together 24%.", "These are the 8 modes with the largest shares of the heat on this mesh of 315 wavevectors, each with its number of equivalent wavevectors, its frequency, speed and lifetime, and their joint share: branch 3 at q = (0, 0, 1/5), ×2, 32 cm⁻¹, 4.2 km/s, 9.5 ps, 5.1%; branch 3 at q = (0, 1/9, 1/5), ×4, 38 cm⁻¹, 3.6 km/s, 4.0 ps, 2.8%; branch 3 at q = (0, 1/9, 0), ×2, 21 cm⁻¹, 3.0 km/s, 9.2 ps, 2.6%; branch 3 at q = (1/7, 1/9, 0), ×4, 36 cm⁻¹, 2.8 km/s, 4.5 ps, 2.1%; branch 3 at q = (1/7, 0, −1/5), ×2, 40 cm⁻¹, 3.7 km/s, 4.2 ps, 1.8%; branch 2 at q = (0, 1/9, 0), ×2, 18 cm⁻¹, 2.4 km/s, 9.1 ps, 1.6%; branch 3 at q = (1/7, 0, 0), ×2, 24 cm⁻¹, 2.7 km/s, 5.7 ps, 1.6%; branch 2 at q = (1/7, 1/9, −1/5), ×4, 31 cm⁻¹, 2.3 km/s, 5.8 ps, 1.5%. The modes nearest Γ also stand for the longer waves that the mesh misses, so their shares, and those of the lowest frequencies, depend on the mesh. The four-phonon rates are sampled at random, so the lifetime and share of a mode that is scattered mostly that way can be far off.", "It would be 53% higher without four-phonon scattering, the same with one isotope of each element, and the same by relaxation times, which treat every collision as resisting the flow. Tunnelling between modes gives 39% of it, or 0.37 W/(m K), which is left out of the shares of the heat above. Our own correction for the longest sound waves, which phono3py's mesh samples poorly, gives 9% of the conductivity. In grains of 100 nm, whose walls scatter every phonon, it is 0.89 W/(m K), or 95% as much. That includes 0.37 W/(m K) of tunnelling, which was calculated again with the walls' scattering added to the modes' widths. Of the heat in those grains, tunnelling aside, half is carried below 45 cm⁻¹ and nine tenths below 382, and the lowest three branches carry 62%. Tunnelling isn't calculated again for the mean values without four-phonon scattering and with one isotope of each element, but is held at 0.37 W/(m K).", "By the fitted force constants, the lowest optical mode at Γ is 49 cm⁻¹, moving the atoms mostly along b, with 51% of its kinetic energy on Tc and 47% on O (22% on O3 and 15% on O2); and the lowest mode of the waves that double the cell, at q = (0, 0, 1/2), is 33 cm⁻¹, moving the atoms mostly along b, with 61% of its kinetic energy on Tc and 31% on O (11% on O3 and 11% on O2). Under 40 cm⁻¹ the fit can be off by tens of cm⁻¹, and can hide a weak instability. A mode can be low because its atoms are heavy, so these shares needn't show which atom is held most loosely.", "At 600 K its phonons are strongly damped. Heat then also shifts their frequencies, which is left out, and can change the value by a third or more. The widths and the four-phonon share may be too high, and the conductivity too low, since the crystal has stiff bonds, with phonons up to 1024 cm⁻¹, and where such bonds swing, as in a molecular ion, this method can overstate four-phonon scattering.", "A separate calculation of its harmonic spectrum, by frozen waves, found no imaginary mode at its own wavevectors."]}, "run_times": {"this_property": ["Drawing of randomly displaced supercells: 3 s on 4 vCPUs (AMD EPYC).", "r²SCAN+rVV10 single point, 74 runs: from 6 s (60 atoms, 2×2×2 k-mesh) to 19 s (100 atoms, 2×2×2 k-mesh) on 16 vCPUs (AMD EPYC), summing to 15 min.", "r²SCAN DFPT permittivity and Born charges with their ground state (20 atoms, 60 k-points, further k-points of its own for the field's response): 14 s on 16 vCPUs (AMD EPYC).", "phono3py and FourPhonon, phonon Boltzmann transport with three-phonon scattering and randomly sampled four-phonon processes, after a fit of force constants to given forces (20 atoms, 315 three-phonon q-points): 5.5 min on 16 vCPUs (AMD EPYC).", "Together these used 5.7 vCPU-hours."]}}